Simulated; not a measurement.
{"material": "amorphous Ca₀.₉Pr₀.₁O₁.₀₅ on GaN", "family": "amorphous insulators on GaN and silicon carbide", "design": {"channel": "GaN", "host": "Ca", "guest": "Pr", "share": 0.1, "nitrogen": 0}, "what": "one periodic stack of partly crystallised Ca₀.₉Pr₀.₁O₁.₀₅ and GaN(0001), with two interfaces", "formula": "Ca50Ga120Pr6H18N120O68", "method": "Quenched from the melt with the learned potential PET-MAD, and partly relaxed in r²SCAN (our DFT code) with the channel's inner planes held. The barriers use this stack's line-up, HSE06 edges for the channel, and dielectric-dependent PBE0 edges for the vibrating glass. The channel is two mirrored halves, whose backs are capped with hydrogen and face each other across a gap.", "check_against_measurements": {"summary": "Barriers for holes were compared with 18 photoemission values from three groups, mostly of simple oxides on GaN. A change of insulator within one group's values was 0.63 eV off, against 1.03 eV for predicting no change, but among the metal oxides alone it was hardly better than predicting no change. Barriers for electrons failed the same check (1.6 eV off, no better than no change), and oxynitrides, the interface's own dipole and the other properties are unchecked.", "properties": {"barrier for holes": {"bar": "missed, with an error in a change of 0.63 eV, where 0.5 was allowed and predicting no change gives 1.03", "least_change_taken_as_resolved": "0.65 eV"}}, "failed": {"barrier for electrons": "an error in a change of 1.63 eV, against a bar of 0.50 and 1.60 for predicting no change"}}, "known_limit": "Against 12 measured cases on GaN and SiC, ten of this method's conduction edges were within about 0.8 eV, as often high as low. MgO's was about 3 eV too low, and that of an oxide of Al and Ti 1.5 eV too high. So a change in the barrier for electrons between insulators was no better than predicting none. Where our DFT code holds a lanthanide's 4f shell in the core, it uses pslibrary's PAW files with an added f projector. That projector was set by agreement with VASP, so a repeat in VASP isn't wholly independent.", "caveats": ["The learned potential treated Pr as La. DFT has Pr with its 4f shell in the core, so the edges leave out any 4f levels.", "By our own rule, a cell is partly crystallised if its cations' strongest Bragg peak is over half a perfect crystal's. Glassy ones have 0.15 to 0.4 of it, and some lie between.", "The hybrid's gaps of these glasses can miss those of real films by about 2 eV either way. Silica's is 9.9 eV against a measured 8.9 (Afanas'ev and Stesmans, 2000), and MgO's barriers on GaN are 2.3 eV for holes and 0.1 for electrons, against a measured 1.2 and 2.8 (Supardan and colleagues, 2019)."], "caution": "Some of these results are doubtful; see the notes after them.", "quench_ps": 13.8, "partly_crystallised": true, "strongest_bragg_peak_of_the_cations": 0.637, "barriers_ev": {"electrons": 1.583, "holes": 0.044}, "r2scan_gap_at_one_k_point_ev": 0.803, "largest_force_left_ev_angstrom": 0.043, "structure_from_learned_potential": {"lattice_angstrom": [[9.567, 5.524, 0.0], [-9.567, 5.524, 0.0], [0.0, 0.0, 51.179]], "sites_fractional": [["Ga", 0.9953, 0.4878, 0.551], ["Ga", 0.167, 0.8341, 0.5415], ["Ga", 0.998, 0.0122, 0.5504], ["Ga", 0.1845, 0.3401, 0.5505], ["Ga", 0.3316, 0.6799, 0.5504], ["Ga", 0.3277, 0.1537, 0.551], ["Ga", 0.5, 0.5007, 0.5415], ["Ga", 0.661, 0.8198, 0.5506], ["Ga", 0.5178, 0.0066, 0.551], ["Ga", 0.664, 0.3449, 0.5504], ["Ga", 0.851, 0.6736, 0.5504], ["Ga", 0.8343, 0.1675, 0.5411], ["N", 0.1576, 0.6602, 0.5357], ["N", 0.3435, 0.9971, 0.536], ["N", 0.1703, 0.1681, 0.5366], ["N", 0.338, 0.514, 0.5354], ["N", 0.504, 0.8355, 0.5366], ["N", 0.4905, 0.3264, 0.5358], ["N", 0.6764, 0.6632, 0.5357], ["N", 0.8241, 0.9929, 0.5357], ["N", 0.6711, 0.1797, 0.5356], ["N", 0.8368, 0.5011, 0.5367], ["N", 0.0049, 0.8472, 0.5354], ["N", 0.0102, 0.3307, 0.5359], ["Ga", 0.1655, 0.6638, 0.4972], ["Ga", 0.3367, 0.0017, 0.4973], ["Ga", 0.1673, 0.1668, 0.4984], ["Ga", 0.332, 0.5017, 0.4971], ["Ga", 0.5006, 0.8337, 0.4984], ["Ga", 0.4987, 0.3305, 0.4972], ["Ga", 0.6698, 0.6681, 0.4972], ["Ga", 0.8322, 0.9969, 0.4971], ["Ga", 0.6651, 0.1682, 0.4971], ["Ga", 0.8339, 0.5001, 0.4985], ["Ga", 0.9987, 0.835, 0.497], ["Ga", 0.0035, 0.3352, 0.4972], ["N", 0.0, 0.5, 0.485], ["N", 0.1667, 0.8333, 0.485], ["N", 0.0, 0.0, 0.485], ["N", 0.1667, 0.3333, 0.485], ["N", 0.3333, 0.6667, 0.485], ["N", 0.3333, 0.1667, 0.485], ["N", 0.5, 0.5, 0.485], ["N", 0.6667, 0.8333, 0.485], ["N", 0.5, 0.0, 0.485], ["N", 0.6667, 0.3333, 0.485], ["N", 0.8333, 0.6667, 0.485], ["N", 0.8333, 0.1667, 0.485], ["Ga", 0.0, 0.5, 0.4467], ["Ga", 0.1667, 0.8333, 0.4467], ["Ga", 0.0, 0.0, 0.4467], ["Ga", 0.1667, 0.3333, 0.4467], ["Ga", 0.3333, 0.6667, 0.4467], ["Ga", 0.3333, 0.1667, 0.4467], ["Ga", 0.5, 0.5, 0.4467], ["Ga", 0.6667, 0.8333, 0.4467], ["Ga", 0.5, 0.0, 0.4467], ["Ga", 0.6667, 0.3333, 0.4467], ["Ga", 0.8333, 0.6667, 0.4467], ["Ga", 0.8333, 0.1667, 0.4467], ["N", 0.1667, 0.6667, 0.4342], ["N", 0.3333, 1.0, 0.4342], ["N", 0.1667, 0.1667, 0.4342], ["N", 0.3333, 0.5, 0.4342], ["N", 0.5, 0.8333, 0.4342], ["N", 0.5, 0.3333, 0.4342], ["N", 0.6667, 0.6667, 0.4342], ["N", 0.8333, 1.0, 0.4342], ["N", 0.6667, 0.1667, 0.4342], ["N", 0.8333, 0.5, 0.4342], ["N", 0.0, 0.8333, 0.4342], ["N", 1.0, 0.3333, 0.4342], ["Ga", 0.1667, 0.6667, 0.396], ["Ga", 0.3333, 1.0, 0.396], ["Ga", 0.1667, 0.1667, 0.396], ["Ga", 0.3333, 0.5, 0.396], ["Ga", 0.5, 0.8333, 0.396], ["Ga", 0.5, 0.3333, 0.396], ["Ga", 0.6667, 0.6667, 0.396], ["Ga", 0.8333, 1.0, 0.396], ["Ga", 0.6667, 0.1667, 0.396], ["Ga", 0.8333, 0.5, 0.396], ["Ga", 0.0, 0.8333, 0.396], ["Ga", 1.0, 0.3333, 0.396], ["N", 0.0, 0.5, 0.3835], ["N", 0.1667, 0.8333, 0.3835], ["N", 0.0, 0.0, 0.3835], ["N", 0.1667, 0.3333, 0.3835], ["N", 0.3333, 0.6667, 0.3835], ["N", 0.3333, 0.1667, 0.3835], ["N", 0.5, 0.5, 0.3835], ["N", 0.6667, 0.8333, 0.3835], ["N", 0.5, 0.0, 0.3835], ["N", 0.6667, 0.3333, 0.3835], ["N", 0.8333, 0.6667, 0.3835], ["N", 0.8333, 0.1667, 0.3835], ["Ga", 0.0, 0.5, 0.3452], ["Ga", 0.1667, 0.8333, 0.3452], ["Ga", 0.0, 0.0, 0.3452], ["Ga", 0.1667, 0.3333, 0.3452], ["Ga", 0.3333, 0.6667, 0.3452], ["Ga", 0.3333, 0.1667, 0.3452], ["Ga", 0.5, 0.5, 0.3452], ["Ga", 0.6667, 0.8333, 0.3452], ["Ga", 0.5, 0.0, 0.3452], ["Ga", 0.6667, 0.3333, 0.3452], ["Ga", 0.8333, 0.6667, 0.3452], ["Ga", 0.8333, 0.1667, 0.3452], ["N", 0.1667, 0.6667, 0.3327], ["N", 0.3333, 1.0, 0.3327], ["N", 0.1667, 0.1667, 0.3327], ["N", 0.3333, 0.5, 0.3327], ["N", 0.5, 0.8333, 0.3327], ["N", 0.5, 0.3333, 0.3327], ["N", 0.6667, 0.6667, 0.3327], ["N", 0.8333, 1.0, 0.3327], ["N", 0.6667, 0.1667, 0.3327], ["N", 0.8333, 0.5, 0.3327], ["N", 0.0, 0.8333, 0.3327], ["N", 1.0, 0.3333, 0.3327], ["H", 0.3333, 1.0, 0.3128], ["H", 0.1667, 0.1667, 0.3128], ["H", 0.3333, 0.5, 0.3128], ["H", 0.5, 0.8333, 0.3128], ["H", 0.6667, 0.6667, 0.3128], ["H", 0.6667, 0.1667, 0.3128], ["H", 0.8333, 0.5, 0.3128], ["H", 0.0, 0.8333, 0.3128], ["H", 1.0, 0.3333, 0.3128], ["Ga", 0.9875, 0.4888, 0.998], ["Ga", 0.1696, 0.8291, 0.0], ["Ga", 0.0004, 0.9983, 0.0063], ["Ga", 0.1666, 0.3355, 0.9965], ["Ga", 0.3266, 0.6639, 0.0072], ["Ga", 0.327, 0.1587, 0.9998], ["Ga", 0.4964, 0.5049, 0.9982], ["Ga", 0.6642, 0.8289, 0.007], ["Ga", 0.5039, 0.0073, 0.9975], ["Ga", 0.6574, 0.3439, 0.9994], ["Ga", 0.8367, 0.6705, 0.9992], ["Ga", 0.8309, 0.1666, 0.9973], ["N", 0.1566, 0.6562, 0.0135], ["N", 0.3356, 0.9967, 0.0127], ["N", 0.1637, 0.169, 0.0121], ["N", 0.3296, 0.4985, 0.0129], ["N", 0.4981, 0.8344, 0.0117], ["N", 0.4868, 0.334, 0.0127], ["N", 0.6659, 0.6638, 0.013], ["N", 0.8308, 0.9982, 0.0124], ["N", 0.6677, 0.1744, 0.0111], ["N", 0.8302, 0.5026, 0.0125], ["N", 0.0052, 0.8345, 0.0133], ["N", 0.9986, 0.3283, 0.0114], ["Ga", 0.1627, 0.6647, 0.0516], ["Ga", 0.334, 0.9999, 0.0505], ["Ga", 0.1688, 0.1695, 0.0509], ["Ga", 0.3328, 0.4972, 0.0512], ["Ga", 0.4993, 0.8354, 0.052], ["Ga", 0.4987, 0.3332, 0.0505], ["Ga", 0.6666, 0.6634, 0.0515], ["Ga", 0.834, 0.0025, 0.052], ["Ga", 0.6673, 0.1688, 0.0496], ["Ga", 0.8331, 0.4996, 0.0503], ["Ga", 0.0006, 0.8317, 0.0515], ["Ga", 0.0006, 0.3333, 0.0496], ["N", 0.0, 0.5, 0.0633], ["N", 0.1667, 0.8333, 0.0633], ["N", 0.0, 0.0, 0.0633], ["N", 0.1667, 0.3333, 0.0633], ["N", 0.3333, 0.6667, 0.0633], ["N", 0.3333, 0.1667, 0.0633], ["N", 0.5, 0.5, 0.0633], ["N", 0.6667, 0.8333, 0.0633], ["N", 0.5, 0.0, 0.0633], ["N", 0.6667, 0.3333, 0.0633], ["N", 0.8333, 0.6667, 0.0633], ["N", 0.8333, 0.1667, 0.0633], ["Ga", 0.0, 0.5, 0.1015], ["Ga", 0.1667, 0.8333, 0.1015], ["Ga", 0.0, 0.0, 0.1015], ["Ga", 0.1667, 0.3333, 0.1015], ["Ga", 0.3333, 0.6667, 0.1015], ["Ga", 0.3333, 0.1667, 0.1015], ["Ga", 0.5, 0.5, 0.1015], ["Ga", 0.6667, 0.8333, 0.1015], ["Ga", 0.5, 0.0, 0.1015], ["Ga", 0.6667, 0.3333, 0.1015], ["Ga", 0.8333, 0.6667, 0.1015], ["Ga", 0.8333, 0.1667, 0.1015], ["N", 0.1667, 0.6667, 0.114], ["N", 0.3333, 1.0, 0.114], ["N", 0.1667, 0.1667, 0.114], ["N", 0.3333, 0.5, 0.114], ["N", 0.5, 0.8333, 0.114], ["N", 0.5, 0.3333, 0.114], ["N", 0.6667, 0.6667, 0.114], ["N", 0.8333, 1.0, 0.114], ["N", 0.6667, 0.1667, 0.114], ["N", 0.8333, 0.5, 0.114], ["N", 0.0, 0.8333, 0.114], ["N", 1.0, 0.3333, 0.114], ["Ga", 0.1667, 0.6667, 0.1522], ["Ga", 0.3333, 1.0, 0.1522], ["Ga", 0.1667, 0.1667, 0.1522], ["Ga", 0.3333, 0.5, 0.1522], ["Ga", 0.5, 0.8333, 0.1522], ["Ga", 0.5, 0.3333, 0.1522], ["Ga", 0.6667, 0.6667, 0.1522], ["Ga", 0.8333, 1.0, 0.1522], ["Ga", 0.6667, 0.1667, 0.1522], ["Ga", 0.8333, 0.5, 0.1522], ["Ga", 0.0, 0.8333, 0.1522], ["Ga", 1.0, 0.3333, 0.1522], ["N", 0.0, 0.5, 0.1647], ["N", 0.1667, 0.8333, 0.1647], ["N", 0.0, 0.0, 0.1647], ["N", 0.1667, 0.3333, 0.1647], ["N", 0.3333, 0.6667, 0.1647], ["N", 0.3333, 0.1667, 0.1647], ["N", 0.5, 0.5, 0.1647], ["N", 0.6667, 0.8333, 0.1647], ["N", 0.5, 0.0, 0.1647], ["N", 0.6667, 0.3333, 0.1647], ["N", 0.8333, 0.6667, 0.1647], ["N", 0.8333, 0.1667, 0.1647], ["Ga", 0.0, 0.5, 0.203], ["Ga", 0.1667, 0.8333, 0.203], ["Ga", 0.0, 0.0, 0.203], ["Ga", 0.1667, 0.3333, 0.203], ["Ga", 0.3333, 0.6667, 0.203], ["Ga", 0.3333, 0.1667, 0.203], ["Ga", 0.5, 0.5, 0.203], ["Ga", 0.6667, 0.8333, 0.203], ["Ga", 0.5, 0.0, 0.203], ["Ga", 0.6667, 0.3333, 0.203], ["Ga", 0.8333, 0.6667, 0.203], ["Ga", 0.8333, 0.1667, 0.203], ["N", 0.1667, 0.6667, 0.2155], ["N", 0.3333, 1.0, 0.2155], ["N", 0.1667, 0.1667, 0.2155], ["N", 0.3333, 0.5, 0.2155], ["N", 0.5, 0.8333, 0.2155], ["N", 0.5, 0.3333, 0.2155], ["N", 0.6667, 0.6667, 0.2155], ["N", 0.8333, 1.0, 0.2155], ["N", 0.6667, 0.1667, 0.2155], ["N", 0.8333, 0.5, 0.2155], ["N", 0.0, 0.8333, 0.2155], ["N", 1.0, 0.3333, 0.2155], ["H", 0.3333, 1.0, 0.2354], ["H", 0.1667, 0.1667, 0.2354], ["H", 0.3333, 0.5, 0.2354], ["H", 0.5, 0.8333, 0.2354], ["H", 0.6667, 0.6667, 0.2354], ["H", 0.6667, 0.1667, 0.2354], ["H", 0.8333, 0.5, 0.2354], ["H", 0.0, 0.8333, 0.2354], ["H", 1.0, 0.3333, 0.2354], ["Ca", 0.5448, 0.757, 0.8801], ["Ca", 0.305, 0.7497, 0.663], ["O", 0.8814, 0.9104, 0.8588], ["O", 0.7338, 0.6129, 0.6342], ["O", 0.2661, 0.4061, 0.7392], ["O", 0.2956, 0.7058, 0.74], ["O", 0.6016, 0.963, 0.858], ["Ca", 0.6199, 0.0614, 0.6601], ["O", 0.1936, 0.356, 0.961], ["O", 0.1644, 0.8398, 0.6868], ["Ca", 0.0858, 0.5966, 0.8256], ["Ca", 0.6826, 0.6371, 0.9376], ["O", 0.9697, 0.7328, 0.7425], ["O", 0.5177, 0.8028, 0.8022], ["Pr", 0.479, 0.1435, 0.7273], ["O", 0.5239, 0.1771, 0.6837], ["O", 0.1147, 0.1204, 0.7963], ["O", 0.9488, 0.4537, 0.9631], ["O", 0.6352, 0.7552, 0.5844], ["Ca", 0.8859, 0.1134, 0.8665], ["O", 0.3925, 0.9507, 0.6351], ["Ca", 0.8195, 0.6518, 0.8286], ["O", 0.7659, 0.5511, 0.9064], ["O", 0.7108, 0.813, 0.9133], ["O", 0.4126, 0.2965, 0.6359], ["O", 0.1138, 0.8192, 0.9114], ["Ca", 0.7182, 0.9511, 0.7102], ["O", 0.5307, 0.5307, 0.686], ["O", 0.0021, 0.0889, 0.7399], ["Ca", 0.0836, 0.2827, 0.7115], ["Ca", 0.6843, 0.2417, 0.9443], ["O", 0.9252, 0.71, 0.5836], ["O", 0.635, 0.3803, 0.5844], ["O", 0.9697, 0.3675, 0.8505], ["Pr", 0.8811, 0.443, 0.8836], ["O", 0.4061, 0.4741, 0.9047], ["Ca", 0.7808, 0.2876, 0.8223], ["Pr", 0.3212, 0.9545, 0.9356], ["O", 0.2549, 0.0376, 0.7472], ["Pr", 0.4074, 0.3215, 0.9409], ["Ca", 0.9912, 0.654, 0.9427], ["O", 0.8893, 0.84, 0.8036], ["O", 0.5918, 0.0424, 0.5843], ["O", 0.3057, 0.7191, 0.5843], ["O", 0.6238, 0.0597, 0.7375], ["Ca", 0.3312, 0.5847, 0.9332], ["O", 0.97, 0.05, 0.5842], ["Ca", 0.0962, 0.6465, 0.7153], ["Ca", 0.4019, 0.6073, 0.7136], ["O", 0.864, 0.5046, 0.6852], ["O", 0.7476, 0.2784, 0.6339], ["O", 0.3026, 0.0905, 0.5849], ["Ca", 0.1925, 0.5113, 0.6069], ["O", 0.4132, 0.8099, 0.9138], ["Ca", 0.5129, 0.8361, 0.6079], ["Ca", 0.5042, 0.8418, 0.7579], ["O", 0.2951, 0.1223, 0.9649], ["Ca", 0.9585, 0.7273, 0.6597], ["Ca", 0.8415, 0.5058, 0.6068], ["Ca", 0.105, 0.874, 0.7781], ["O", 0.1185, 0.5015, 0.9079], ["O", 0.188, 0.5084, 0.685], ["Ca", 0.5841, 0.1227, 0.8825], ["O", 0.6538, 0.3768, 0.7378], ["O", 0.1989, 0.4923, 0.805], ["O", 0.1623, 0.1547, 0.6857], ["Ca", 0.1858, 0.8445, 0.6085], ["Ca", 0.9591, 0.0628, 0.6589], ["O", 0.6196, 0.7552, 0.7355], ["Ca", 0.6254, 0.7294, 0.6592], ["Ca", 0.7101, 0.6291, 0.716], ["O", 0.5272, 0.0134, 0.9623], ["O", 0.9742, 0.4378, 0.7403], ["Ca", 0.5207, 0.5061, 0.608], ["O", 0.081, 0.6316, 0.6353], ["O", 0.261, 0.3758, 0.5836], ["Ca", 0.6234, 0.4011, 0.6637], ["Ca", 0.8425, 0.1628, 0.6065], ["O", 0.1952, 0.8445, 0.8168], ["Ca", 0.4065, 0.8677, 0.8288], ["Ca", 0.1755, 0.5095, 0.7617], ["Ca", 0.5131, 0.1739, 0.6083], ["O", 0.071, 0.9445, 0.6342], ["O", 0.8253, 0.1386, 0.9624], ["Ca", 0.9993, 0.315, 0.9388], ["O", 0.3195, 0.6608, 0.8549], ["O", 0.7842, 0.1914, 0.9074], ["Ca", 0.2234, 0.2134, 0.7593], ["O", 0.8455, 0.8387, 0.6882], ["O", 0.9793, 0.6526, 0.8618], ["Ca", 0.8482, 0.8395, 0.6074], ["O", 0.618, 0.37, 0.9654], ["Pr", 0.9706, 0.4046, 0.6585], ["O", 0.1203, 0.2136, 0.8577], ["O", 0.8645, 0.1849, 0.6876], ["Ca", 0.0758, 0.9928, 0.8329], ["O", 0.8557, 0.7131, 0.9652], ["O", 0.7483, 0.9645, 0.6335], ["Ca", 0.1783, 0.1731, 0.6079], ["Ca", 0.7934, 0.3101, 0.7148], ["Ca", 0.8462, 0.5155, 0.7616], ["Ca", 0.2938, 0.0663, 0.6612], ["Ca", 0.0718, 0.2731, 0.8184], ["O", 0.6687, 0.32, 0.8597], ["Ca", 0.7212, 0.8851, 0.8263], ["Pr", 0.0608, 0.9443, 0.714], ["O", 0.869, 0.5036, 0.8055], ["Ca", 0.6715, 0.9658, 0.9329], ["Ca", 0.2052, 0.7174, 0.8862], ["Ca", 0.8943, 0.0126, 0.7778], ["Ca", 0.4169, 0.5932, 0.8192], ["Ca", 0.9075, 0.7873, 0.8903], ["O", 0.4887, 0.5512, 0.9638], ["O", 0.4857, 0.1862, 0.9167], ["O", 0.0611, 0.277, 0.6339], ["O", 0.8398, 0.1159, 0.814], ["Ca", 0.2102, 0.4271, 0.8742], ["O", 0.5294, 0.8437, 0.6814], ["O", 0.9739, 0.4282, 0.5851], ["O", 0.4106, 0.6066, 0.633], ["Ca", 0.3151, 0.4046, 0.6615], ["O", 0.1836, 0.7896, 0.9665], ["O", 0.5972, 0.6149, 0.8475], ["Ca", 0.5725, 0.4527, 0.8773]]}, "structure_after_r2scan": {"lattice_angstrom": [[9.567, 5.524, 0.0], [-9.567, 5.524, 0.0], [0.0, 0.0, 51.179]], "sites_fractional": [["Ga", 0.996, 0.4866, 0.5507], ["Ga", 0.1673, 0.8332, 0.5428], ["Ga", 0.9981, 0.0094, 0.5504], ["Ga", 0.1835, 0.3369, 0.5504], ["Ga", 0.3318, 0.6767, 0.5504], ["Ga", 0.3287, 0.1528, 0.5508], ["Ga", 0.5006, 0.5, 0.5427], ["Ga", 0.662, 0.8191, 0.5505], ["Ga", 0.5169, 0.0038, 0.5509], ["Ga", 0.6642, 0.3421, 0.5505], ["Ga", 0.8504, 0.6707, 0.5503], ["Ga", 0.8346, 0.1668, 0.5423], ["N", 0.1585, 0.66, 0.5358], ["N", 0.3432, 0.9954, 0.5358], ["N", 0.1703, 0.1659, 0.5364], ["N", 0.3381, 0.5115, 0.5356], ["N", 0.5038, 0.8333, 0.5365], ["N", 0.4914, 0.3263, 0.5359], ["N", 0.6764, 0.6618, 0.5356], ["N", 0.8249, 0.9929, 0.5358], ["N", 0.6712, 0.1776, 0.5357], ["N", 0.8365, 0.4989, 0.5365], ["N", 0.0049, 0.8448, 0.5355], ["N", 0.0101, 0.3289, 0.5356], ["Ga", 0.1654, 0.6641, 0.4976], ["Ga", 0.3363, 0.001, 0.4977], ["Ga", 0.1672, 0.1666, 0.4986], ["Ga", 0.3324, 0.5017, 0.4975], ["Ga", 0.5005, 0.8334, 0.4986], ["Ga", 0.4987, 0.3307, 0.4976], ["Ga", 0.6696, 0.6676, 0.4975], ["Ga", 0.8321, 0.9972, 0.4975], ["Ga", 0.6655, 0.1682, 0.4975], ["Ga", 0.8337, 0.4998, 0.4986], ["Ga", 0.9992, 0.835, 0.4974], ["Ga", 0.0032, 0.3345, 0.4975], ["N", 0.0, 0.5, 0.485], ["N", 0.1667, 0.8333, 0.485], ["N", 0.0, 0.0, 0.485], ["N", 0.1667, 0.3333, 0.485], ["N", 0.3333, 0.6667, 0.485], ["N", 0.3333, 0.1667, 0.485], ["N", 0.5, 0.5, 0.485], ["N", 0.6667, 0.8333, 0.485], ["N", 0.5, 0.0, 0.485], ["N", 0.6667, 0.3333, 0.485], ["N", 0.8333, 0.6667, 0.485], ["N", 0.8333, 0.1667, 0.485], ["Ga", 0.0, 0.5, 0.4467], ["Ga", 0.1667, 0.8333, 0.4467], ["Ga", 0.0, 0.0, 0.4467], ["Ga", 0.1667, 0.3333, 0.4467], ["Ga", 0.3333, 0.6667, 0.4467], ["Ga", 0.3333, 0.1667, 0.4467], ["Ga", 0.5, 0.5, 0.4467], ["Ga", 0.6667, 0.8333, 0.4467], ["Ga", 0.5, 0.0, 0.4467], ["Ga", 0.6667, 0.3333, 0.4467], ["Ga", 0.8333, 0.6667, 0.4467], ["Ga", 0.8333, 0.1667, 0.4467], ["N", 0.1667, 0.6667, 0.4342], ["N", 0.3333, 1.0, 0.4342], ["N", 0.1667, 0.1667, 0.4342], ["N", 0.3333, 0.5, 0.4342], ["N", 0.5, 0.8333, 0.4342], ["N", 0.5, 0.3333, 0.4342], ["N", 0.6667, 0.6667, 0.4342], ["N", 0.8333, 1.0, 0.4342], ["N", 0.6667, 0.1667, 0.4342], ["N", 0.8333, 0.5, 0.4342], ["N", 0.0, 0.8333, 0.4342], ["N", 1.0, 0.3333, 0.4342], ["Ga", 0.1667, 0.6667, 0.396], ["Ga", 0.3333, 1.0, 0.396], ["Ga", 0.1667, 0.1667, 0.396], ["Ga", 0.3333, 0.5, 0.396], ["Ga", 0.5, 0.8333, 0.396], ["Ga", 0.5, 0.3333, 0.396], ["Ga", 0.6667, 0.6667, 0.396], ["Ga", 0.8333, 1.0, 0.396], ["Ga", 0.6667, 0.1667, 0.396], ["Ga", 0.8333, 0.5, 0.396], ["Ga", 0.0, 0.8333, 0.396], ["Ga", 1.0, 0.3333, 0.396], ["N", 0.0, 0.5, 0.3835], ["N", 0.1667, 0.8333, 0.3835], ["N", 0.0, 0.0, 0.3835], ["N", 0.1667, 0.3333, 0.3835], ["N", 0.3333, 0.6667, 0.3835], ["N", 0.3333, 0.1667, 0.3835], ["N", 0.5, 0.5, 0.3835], ["N", 0.6667, 0.8333, 0.3835], ["N", 0.5, 0.0, 0.3835], ["N", 0.6667, 0.3333, 0.3835], ["N", 0.8333, 0.6667, 0.3835], ["N", 0.8333, 0.1667, 0.3835], ["Ga", 0.0, 0.5, 0.3452], ["Ga", 0.1667, 0.8333, 0.3452], ["Ga", 0.0, 0.0, 0.3452], ["Ga", 0.1667, 0.3333, 0.3452], ["Ga", 0.3333, 0.6667, 0.3452], ["Ga", 0.3333, 0.1667, 0.3452], ["Ga", 0.5, 0.5, 0.3452], ["Ga", 0.6667, 0.8333, 0.3452], ["Ga", 0.5, 0.0, 0.3452], ["Ga", 0.6667, 0.3333, 0.3452], ["Ga", 0.8333, 0.6667, 0.3452], ["Ga", 0.8333, 0.1667, 0.3452], ["N", 0.1667, 0.6667, 0.3327], ["N", 0.3333, 1.0, 0.3327], ["N", 0.1667, 0.1667, 0.3327], ["N", 0.3333, 0.5, 0.3327], ["N", 0.5, 0.8333, 0.3327], ["N", 0.5, 0.3333, 0.3327], ["N", 0.6667, 0.6667, 0.3327], ["N", 0.8333, 1.0, 0.3327], ["N", 0.6667, 0.1667, 0.3327], ["N", 0.8333, 0.5, 0.3327], ["N", 0.0, 0.8333, 0.3327], ["N", 1.0, 0.3333, 0.3327], ["H", 0.3333, 1.0, 0.3128], ["H", 0.1667, 0.1667, 0.3128], ["H", 0.3333, 0.5, 0.3128], ["H", 0.5, 0.8333, 0.3128], ["H", 0.6667, 0.6667, 0.3128], ["H", 0.6667, 0.1667, 0.3128], ["H", 0.8333, 0.5, 0.3128], ["H", 0.0, 0.8333, 0.3128], ["H", 1.0, 0.3333, 0.3128], ["Ga", 0.9872, 0.4887, 0.9979], ["Ga", 0.1717, 0.8295, 0.9993], ["Ga", 0.0008, 0.9984, 0.0051], ["Ga", 0.1684, 0.3365, 0.9964], ["Ga", 0.3265, 0.6651, 0.0062], ["Ga", 0.3266, 0.1584, 0.9991], ["Ga", 0.4977, 0.5066, 0.998], ["Ga", 0.6646, 0.8293, 0.0062], ["Ga", 0.5052, 0.0093, 0.9971], ["Ga", 0.6571, 0.3456, 0.999], ["Ga", 0.8385, 0.6713, 0.9987], ["Ga", 0.8321, 0.1675, 0.9973], ["N", 0.1564, 0.6563, 0.0134], ["N", 0.3364, 0.9978, 0.0124], ["N", 0.164, 0.1689, 0.012], ["N", 0.331, 0.5005, 0.0128], ["N", 0.4986, 0.8355, 0.0117], ["N", 0.4864, 0.3342, 0.0125], ["N", 0.6679, 0.6652, 0.0129], ["N", 0.8315, 0.9984, 0.0125], ["N", 0.6689, 0.1764, 0.0111], ["N", 0.8302, 0.5029, 0.0124], ["N", 0.0072, 0.8358, 0.013], ["N", 0.0001, 0.3294, 0.0114], ["Ga", 0.1627, 0.6646, 0.0513], ["Ga", 0.3341, 0.0001, 0.0502], ["Ga", 0.1685, 0.1693, 0.0506], ["Ga", 0.3329, 0.4976, 0.0509], ["Ga", 0.4993, 0.8355, 0.0516], ["Ga", 0.4983, 0.3331, 0.0502], ["Ga", 0.6669, 0.6637, 0.0511], ["Ga", 0.8341, 0.0023, 0.0516], ["Ga", 0.6674, 0.1692, 0.0494], ["Ga", 0.833, 0.4997, 0.0501], ["Ga", 0.001, 0.8321, 0.0511], ["Ga", 0.0008, 0.3334, 0.0494], ["N", 0.0, 0.5, 0.0633], ["N", 0.1667, 0.8333, 0.0633], ["N", 0.0, 0.0, 0.0633], ["N", 0.1667, 0.3333, 0.0633], ["N", 0.3333, 0.6667, 0.0633], ["N", 0.3333, 0.1667, 0.0633], ["N", 0.5, 0.5, 0.0633], ["N", 0.6667, 0.8333, 0.0633], ["N", 0.5, 0.0, 0.0633], ["N", 0.6667, 0.3333, 0.0633], ["N", 0.8333, 0.6667, 0.0633], ["N", 0.8333, 0.1667, 0.0633], ["Ga", 0.0, 0.5, 0.1015], ["Ga", 0.1667, 0.8333, 0.1015], ["Ga", 0.0, 0.0, 0.1015], ["Ga", 0.1667, 0.3333, 0.1015], ["Ga", 0.3333, 0.6667, 0.1015], ["Ga", 0.3333, 0.1667, 0.1015], ["Ga", 0.5, 0.5, 0.1015], ["Ga", 0.6667, 0.8333, 0.1015], ["Ga", 0.5, 0.0, 0.1015], ["Ga", 0.6667, 0.3333, 0.1015], ["Ga", 0.8333, 0.6667, 0.1015], ["Ga", 0.8333, 0.1667, 0.1015], ["N", 0.1667, 0.6667, 0.114], ["N", 0.3333, 1.0, 0.114], ["N", 0.1667, 0.1667, 0.114], ["N", 0.3333, 0.5, 0.114], ["N", 0.5, 0.8333, 0.114], ["N", 0.5, 0.3333, 0.114], ["N", 0.6667, 0.6667, 0.114], ["N", 0.8333, 1.0, 0.114], ["N", 0.6667, 0.1667, 0.114], ["N", 0.8333, 0.5, 0.114], ["N", 0.0, 0.8333, 0.114], ["N", 1.0, 0.3333, 0.114], ["Ga", 0.1667, 0.6667, 0.1522], ["Ga", 0.3333, 1.0, 0.1522], ["Ga", 0.1667, 0.1667, 0.1522], ["Ga", 0.3333, 0.5, 0.1522], ["Ga", 0.5, 0.8333, 0.1522], ["Ga", 0.5, 0.3333, 0.1522], ["Ga", 0.6667, 0.6667, 0.1522], ["Ga", 0.8333, 1.0, 0.1522], ["Ga", 0.6667, 0.1667, 0.1522], ["Ga", 0.8333, 0.5, 0.1522], ["Ga", 0.0, 0.8333, 0.1522], ["Ga", 1.0, 0.3333, 0.1522], ["N", 0.0, 0.5, 0.1647], ["N", 0.1667, 0.8333, 0.1647], ["N", 0.0, 0.0, 0.1647], ["N", 0.1667, 0.3333, 0.1647], ["N", 0.3333, 0.6667, 0.1647], ["N", 0.3333, 0.1667, 0.1647], ["N", 0.5, 0.5, 0.1647], ["N", 0.6667, 0.8333, 0.1647], ["N", 0.5, 0.0, 0.1647], ["N", 0.6667, 0.3333, 0.1647], ["N", 0.8333, 0.6667, 0.1647], ["N", 0.8333, 0.1667, 0.1647], ["Ga", 0.0, 0.5, 0.203], ["Ga", 0.1667, 0.8333, 0.203], ["Ga", 0.0, 0.0, 0.203], ["Ga", 0.1667, 0.3333, 0.203], ["Ga", 0.3333, 0.6667, 0.203], ["Ga", 0.3333, 0.1667, 0.203], ["Ga", 0.5, 0.5, 0.203], ["Ga", 0.6667, 0.8333, 0.203], ["Ga", 0.5, 0.0, 0.203], ["Ga", 0.6667, 0.3333, 0.203], ["Ga", 0.8333, 0.6667, 0.203], ["Ga", 0.8333, 0.1667, 0.203], ["N", 0.1667, 0.6667, 0.2155], ["N", 0.3333, 1.0, 0.2155], ["N", 0.1667, 0.1667, 0.2155], ["N", 0.3333, 0.5, 0.2155], ["N", 0.5, 0.8333, 0.2155], ["N", 0.5, 0.3333, 0.2155], ["N", 0.6667, 0.6667, 0.2155], ["N", 0.8333, 1.0, 0.2155], ["N", 0.6667, 0.1667, 0.2155], ["N", 0.8333, 0.5, 0.2155], ["N", 0.0, 0.8333, 0.2155], ["N", 1.0, 0.3333, 0.2155], ["H", 0.3333, 1.0, 0.2354], ["H", 0.1667, 0.1667, 0.2354], ["H", 0.3333, 0.5, 0.2354], ["H", 0.5, 0.8333, 0.2354], ["H", 0.6667, 0.6667, 0.2354], ["H", 0.6667, 0.1667, 0.2354], ["H", 0.8333, 0.5, 0.2354], ["H", 0.0, 0.8333, 0.2354], ["H", 1.0, 0.3333, 0.2354], ["Ca", 0.5528, 0.7572, 0.8815], ["Ca", 0.3087, 0.7374, 0.6637], ["O", 0.9083, 0.9131, 0.8596], ["O", 0.7323, 0.6045, 0.6342], ["O", 0.2663, 0.3918, 0.7394], ["O", 0.3001, 0.6917, 0.7424], ["O", 0.6197, 0.9652, 0.8595], ["Ca", 0.6218, 0.0514, 0.6613], ["O", 0.1988, 0.3585, 0.961], ["O", 0.1637, 0.8266, 0.6866], ["Ca", 0.1101, 0.5918, 0.8268], ["Ca", 0.6882, 0.6389, 0.9374], ["O", 0.9839, 0.7231, 0.7435], ["O", 0.5398, 0.7999, 0.8039], ["Pr", 0.4875, 0.1339, 0.7284], ["O", 0.5222, 0.1642, 0.6845], ["O", 0.1368, 0.1059, 0.7971], ["O", 0.9478, 0.453, 0.9632], ["O", 0.6363, 0.7521, 0.584], ["Ca", 0.9144, 0.114, 0.8665], ["O", 0.3929, 0.9388, 0.6352], ["Ca", 0.8333, 0.6327, 0.8292], ["O", 0.7808, 0.5526, 0.9078], ["O", 0.7176, 0.8174, 0.9143], ["O", 0.4102, 0.2852, 0.6358], ["O", 0.1248, 0.825, 0.9115], ["Ca", 0.7175, 0.9352, 0.7111], ["O", 0.5294, 0.5165, 0.6862], ["O", 0.0105, 0.0773, 0.7414], ["Ca", 0.0811, 0.2663, 0.7129], ["Ca", 0.6886, 0.2506, 0.944], ["O", 0.9252, 0.7029, 0.5834], ["O", 0.6347, 0.3743, 0.5845], ["O", 0.9953, 0.3672, 0.8529], ["Pr", 0.8957, 0.4423, 0.8845], ["O", 0.4235, 0.4858, 0.9065], ["Ca", 0.8097, 0.2815, 0.8247], ["Pr", 0.3287, 0.9611, 0.9354], ["O", 0.2639, 0.0268, 0.7465], ["Pr", 0.4098, 0.3263, 0.941], ["Ca", 0.0002, 0.6561, 0.9421], ["O", 0.9064, 0.8239, 0.8049], ["O", 0.5906, 0.036, 0.584], ["O", 0.3054, 0.7113, 0.5844], ["O", 0.6249, 0.0425, 0.7379], ["Ca", 0.3384, 0.5933, 0.9337], ["O", 0.9702, 0.0436, 0.5842], ["Ca", 0.1072, 0.6397, 0.7169], ["Ca", 0.4022, 0.5924, 0.7148], ["O", 0.8541, 0.4898, 0.6851], ["O", 0.7483, 0.2697, 0.6339], ["O", 0.3039, 0.0871, 0.5845], ["Ca", 0.1898, 0.502, 0.6074], ["O", 0.4222, 0.8225, 0.914], ["Ca", 0.5134, 0.8296, 0.6085], ["Ca", 0.5118, 0.8272, 0.7595], ["O", 0.2936, 0.1212, 0.9644], ["Ca", 0.9541, 0.7131, 0.6611], ["Ca", 0.8427, 0.4977, 0.6075], ["Ca", 0.1275, 0.8639, 0.7778], ["O", 0.1256, 0.5089, 0.9093], ["O", 0.1904, 0.5005, 0.6853], ["Ca", 0.5976, 0.1249, 0.8829], ["O", 0.6589, 0.3688, 0.7387], ["O", 0.2192, 0.4823, 0.8063], ["O", 0.1587, 0.1397, 0.686], ["Ca", 0.1822, 0.8312, 0.6102], ["Ca", 0.9586, 0.0506, 0.6599], ["O", 0.6175, 0.7359, 0.7353], ["Ca", 0.6267, 0.7176, 0.6602], ["Ca", 0.7062, 0.607, 0.717], ["O", 0.5329, 0.0195, 0.9621], ["O", 0.9814, 0.4283, 0.7402], ["Ca", 0.5197, 0.4952, 0.6095], ["O", 0.0731, 0.6139, 0.6348], ["O", 0.259, 0.3683, 0.5834], ["Ca", 0.6225, 0.3875, 0.6646], ["Ca", 0.8444, 0.156, 0.6081], ["O", 0.2187, 0.8416, 0.8179], ["Ca", 0.4312, 0.8715, 0.8296], ["Ca", 0.1791, 0.4932, 0.7633], ["Ca", 0.5122, 0.1652, 0.6088], ["O", 0.07, 0.9342, 0.6339], ["O", 0.8314, 0.1386, 0.9627], ["Ca", 0.0034, 0.3165, 0.9391], ["O", 0.3345, 0.6624, 0.8557], ["O", 0.7937, 0.2025, 0.9088], ["Ca", 0.2348, 0.2027, 0.7594], ["O", 0.849, 0.8269, 0.6887], ["O", 0.9969, 0.6543, 0.8622], ["Ca", 0.848, 0.8317, 0.6078], ["O", 0.6183, 0.3756, 0.9653], ["Pr", 0.9708, 0.3942, 0.6598], ["O", 0.1507, 0.2203, 0.8603], ["O", 0.8646, 0.1753, 0.6878], ["Ca", 0.0936, 0.9675, 0.8327], ["O", 0.8643, 0.7165, 0.9649], ["O", 0.7475, 0.953, 0.6337], ["Ca", 0.1784, 0.1644, 0.6084], ["Ca", 0.7964, 0.3021, 0.7154], ["Ca", 0.857, 0.5058, 0.7627], ["Ca", 0.2919, 0.0525, 0.6626], ["Ca", 0.1044, 0.263, 0.8201], ["O", 0.6887, 0.3235, 0.8601], ["Ca", 0.7424, 0.8736, 0.8288], ["Pr", 0.0617, 0.93, 0.7148], ["O", 0.8929, 0.4933, 0.8062], ["Ca", 0.6789, 0.9725, 0.9327], ["Ca", 0.2154, 0.7253, 0.8857], ["Ca", 0.9145, 0.0022, 0.7804], ["Ca", 0.4352, 0.5909, 0.8211], ["Ca", 0.9197, 0.7849, 0.8905], ["O", 0.4931, 0.5572, 0.964], ["O", 0.4906, 0.1935, 0.9163], ["O", 0.0587, 0.2684, 0.6338], ["O", 0.8708, 0.1095, 0.8175], ["Ca", 0.2188, 0.4307, 0.8752], ["O", 0.5315, 0.8329, 0.6816], ["O", 0.9732, 0.4225, 0.5842], ["O", 0.4099, 0.5981, 0.6334], ["Ca", 0.3139, 0.3936, 0.6624], ["O", 0.1952, 0.7889, 0.9663], ["O", 0.6173, 0.6168, 0.8492], ["Ca", 0.5851, 0.4505, 0.8786]]}, "definitions": "The barrier for holes is the channel's valence edge less the insulator's, and that for electrons is the insulator's conduction edge less the channel's. By our own rule, the glass's valence edge passes over one filled level for every 20 anions, which in oxides usually puts it 0.2 to 0.7 eV under the highest, and with nitrogen can put it further. Its conduction edge passes over up to as many empty levels that are spread over fewer than ten atoms.", "notes_on_the_results": {"caveats": ["Half or more of this design's stacks partly crystallised, so its mean barriers aren't those of a wholly amorphous insulator."]}, "run_times": ["r²SCAN and HSE06 on the channel's crystal in our DFT code (4 atoms): 11 s on 16 vCPUs (Intel Xeon).", "melt, quench and vibrations of the glass with PET-MAD, 6 runs (115 atoms): 1,529 to 2,124 s each on 4 vCPUs (AMD EPYC).", "r²SCAN relaxation of the glass in our DFT code, 6 runs (115 atoms): 325 to 886 s each on 16 vCPUs (Intel Xeon).", "levels of the glass in our DFT code, once with HSE06 and twice with dielectric-dependent PBE0, 6 runs (115 atoms): 472 to 1,372 s each on 16 vCPUs (Intel Xeon).", "melt and quench of the insulator on the channel with PET-MAD, 10 runs (292 atoms): 1,113 to 1,655 s each on 16 vCPUs (AMD EPYC).", "r²SCAN relaxation of the stack in our DFT code, 10 runs (382 atoms): 579 to 1,709 s each on 16 vCPUs (Intel Xeon)."]}